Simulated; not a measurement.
{"formula": "GdAmV2O8", "space_group": "I-4m2", "property": "altermagnetism and spin splitting", "method": {"name": "r²SCAN", "program": "dft", "known_error": "Its classing of a given order agreed with a second analysis for all 137 antiferromagnets in our tests, so it is as sure as the calculated order and structure."}, "notes": ["These values belong to the calculated collinear order, which may well not be the real one, and another order would have others.", "The values leave out spin–orbit coupling.", "The remaining notes are on the crystal's structure and ground state.", "Nearly all the compounds of Am from which the hull is built are copies of like elements' compounds, so a missing competing phase is likelier than usual.", "A partly filled 5f shell has several states in r²SCAN, and a calculation can end in one that is up to 0.1 eV per atom above the lowest, with another gap and another ranking of the magnetic orders. In our tests against measurement, r²SCAN bound trivalent americium too weakly, by about 0.8 eV for each Am atom, and tetravalent by 0.4. So it can make americium divalent where it really isn't.", "The moments on americium are the spins alone, without the orbital moment. In trivalent americium, the usual kind, the orbital moment cancels the spin, so americium may really have no moment.", "r²SCAN puts the filled 5f levels of americium too high and the empty ones too low, so the real gap may be much wider than r²SCAN's, as it was by 1.5 to 2 eV in our tests of three dioxides.", "The ground state's two gaps alone don't show whether spin–orbit coupling has inverted the bands.", "With spin–orbit coupling a gap in r²SCAN is usually too narrow, unless the bands are inverted, so it needn't be nearer the real one than the gap without.", "r²SCAN can choose the wrong magnetic order, or give one to a crystal that really has none."], "structure": {"cell": {"a": 7.257, "c": 6.378}, "sites": [["Gd", "2a", 0, 0, 0], ["Am", "2c", 0, 0.5, 0.25], ["V", "2b", 0, 0, 0.5], ["V", "2d", 0, 0.5, 0.75], ["O", "8i", 0.1804, 0, 0.6729], ["O", "8i", 0.3169, 0, 0.0812]], "relaxed_in": "r²SCAN", "starting_structure": "a guess, made by putting other elements into another crystal's structure, with its cell estimated from like compounds, by learned potentials and a fit to DFT's volumes"}, "values": {"is_altermagnet": false, "largest_spin_moment_within_a_sphere_μB": 6.88}, "ground_state": {"method": "r²SCAN", "program": "dft", "energy_above_hull_meV_per_atom": 1, "magnetic_order": "antiferromagnetic"}, "notes_on_the_results": {"notes": ["In the calculated order, Am spins are opposed in half of the Am–Am pairs at 6.04 Å and in none at 6.38 Å. In the calculated order, Gd spins are opposed in half of the Gd–Gd pairs at 6.04 Å and in none at 6.38 Å. The real crystal's pattern can be another.", "It isn't an altermagnet, since a translation takes one spin's atoms to the other's, which makes the two spins' bands the same at every k-point. None of the orders that were searched is one."]}}